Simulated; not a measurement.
{"formula": "CoGa2O4", "space_group": "Imma", "property": "a calculation that gave no result", "of": "the electronic and static permittivities, Born charges and optical vibrations at Γ", "method": {"name": "the dielectric response, starting from the crystal as relaxed in HSE06", "program": "our DFT code", "in_general": "Perturbation theory gives the electronic permittivity and Born charges, without dispersion corrections. Where it can't take the ground state's functional, the crystal is relaxed in another. Harmonic vibrations give the ions' part. Against measurements, r²SCAN's electronic permittivity was typically 5% off (HSE06's 2%), at worst 31% high or 66% low, and the top frequency 3%. Across 120 crystals, r²SCAN's static permittivity was typically 4% off below 20, and 21% above. Our DFT code gives the electrons' response and force constants. A repeat uses VASP. Our own scripts take slopes where VASP gives only forces or Berry phases, impose symmetry and sum rules, find the modes, and apply Gonze and Lee's formulas.", "caveats": ["The real crystal is a cubic spinel with somewhat over half its Co on octahedral sites, mixed with Ga, and the rest on tetrahedral ones. This is an ordered model with all of it on octahedral sites, in Imma, whose a and b axes lie at 45° to the cube's."]}, "notes": ["Its times may leave out other runs that it had begun."], "structure": {"cell": {"a": 5.791, "b": 5.929, "c": 8.35}, "sites": [["Co", "4c", 0.25, 0.25, 0.25], ["Ga", "4a", 0, 0, 0], ["Ga", "4e", 0, 0.25, 0.6347], ["O", "8h", 0, 0.0047, 0.235], ["O", "8i", 0.2349, 0.25, 0.9977]], "relaxed_in": "HSE06", "starting_structure": "a calculated one from the Alexandria database"}, "notes_on_the_results": {"notes": ["It was stopped before it finished."]}, "run_times": {"this_calculation": ["Our DFT code, HSE06 DFPT Γ-point phonons with their ground state (28 atoms, 18 k-points, spin-polarised): 3.5 h on 16 vCPUs (Intel Xeon).", "Our DFT code, HSE06 single point (28 atoms, 36 k-points, spin-polarised): 8.8 min on 16 vCPUs (Intel Xeon).", "Our DFT code, HSE06 DFPT permittivity and Born charges with their ground state, unfinished (28 atoms, 36 k-points, spin-polarised): 6.5 h on 16 vCPUs (AMD EPYC).", "Together these used 162 vCPU-hours."]}}